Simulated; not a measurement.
{"formula": "TiCuZnIn", "space_group": "Pmmm", "property": "magnetic ground state among collinear orders", "method": {"name": "r²SCAN", "program": "dft", "known_error": "On metals with no moment on V to Ni or in an f shell in our tests, it told rightly whether a magnet has a net moment or is an antiferromagnet in 4 of 7, gave moments to 7 of 18 that have no magnetic order, and made weak magnets' moments several times too large. Its competing phases and elements may have used any of our builds. Put on one zero, their energies agreed within 0.13 meV per atom in nine of ten, but about one magnetic run in fifty ended in another state."}, "notes": ["The moments are spins alone, and a site's is that within a sphere whose radius is about 0.4 of its atom's shortest bond."], "caution": "Some of these results are doubtful; see the notes after them.", "structure": {"cell": {"a": 4.011, "b": 3.889, "c": 4.102}, "sites": [["Ti", "1a", 0, 0, 0], ["Cu", "1g", 0, 0.5, 0.5], ["Zn", "1f", 0.5, 0.5, 0], ["In", "1d", 0.5, 0, 0.5]], "relaxed_in": "r²SCAN", "starting_structure": "a calculated one from the Alexandria database"}, "values": {"magnetic_order": "antiferromagnetic", "kind_of_order_is_decided_in_this_method": true, "net_moment_μB_per_formula_unit": 0.0, "site_moments_μB": {"Ti": [0.8, -0.8]}, "list_of_orders": [{"order": "the ground state's order (spins opposed in all of the Ti–Ti pairs at 3.94 Å, all at 3.98 Å and all at 4.06 Å)", "energy_meV_per_magnetic_atom": -35}, {"order": "spins opposed in none of the Ti–Ti pairs at 3.94 Å, all at 3.98 Å and none at 4.06 Å", "energy_meV_per_magnetic_atom": -14.4}, {"order": "spins opposed in none of the Ti–Ti pairs at 3.94 Å, none at 3.98 Å and all at 4.06 Å (0.4 μB on Ti)", "energy_meV_per_magnetic_atom": -3.6}, {"order": "no moments", "energy_meV_per_magnetic_atom": 0}]}, "ground_state": {"method": "r²SCAN", "program": "dft", "energy_above_hull_meV_per_atom": 90}, "notes_on_the_results": {"notes": ["By their coarse meshes of k-points, the list's energies can be several meV off.", "Spins are opposed in all of the Ti–Ti pairs at 3.89 Å and in all at 4.01 Å. The spins form alternating (111) layers, 2.3 Å apart. Only some starts reach its moments, and DFT often gives such a metal moments that the real one lacks, so this one's may not be real.", "This is the lowest state found from 11 collinear starts. The list's distances and energies, per Ti, are from rougher runs with fewer k-points, on the structure relaxed from parallel spins. With the two compared states relaxed and with the full k-points, this state lies 37 meV per Ti below the state without moments."]}}